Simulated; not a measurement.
{"formula": "Ca5Ir3O12", "space_group": "P-62m", "property": "electron–phonon coupling and superconductivity", "method": {"name": "An attempt at harmonic phonons and their coupling to the electrons by linear response in r²SCAN, without spin–orbit coupling, and then at the isotropic Eliashberg equations, with an assumed μ* of 0.13, the conventional value (arXiv:cond-mat/9604124), which we take at the phonons' root mean square energy", "program": "dft", "known_error": "In our tests on 39 superconductors it gave 0.3 to 5.5 times the measured transition temperature, and typically 1.3 times, on 20 its λ was typically 1.5 times the value inferred from experiment, and a few metals that hardly superconduct, or don't, got transitions of up to 12 K."}, "notes": ["Spin–orbit coupling is left out, which may matter with Ir.", "The remaining notes are on the crystal's structure and ground state.", "Without a U, r²SCAN can turn an insulating oxide or halide with moments into a metal.", "The magnetic orders were compared without spin–orbit coupling, which is strong on Ir, and can change which is lowest.", "r²SCAN can give a metal moments that are too large, or that the real one lacks, and can choose the wrong order."], "caution": "The crystal's structure or ground state is in some doubt; see the notes after the results.", "structure": {"cell": {"a": 9.393, "c": 3.205}, "sites": [["Ca", "2c", "1/3", "2/3", 0], ["Ca", "3f", 0.285, 0, 0], ["Ir", "3g", 0.6683, 0, 0.5], ["O", "3f", 0.5381, 0, 0], ["O", "3f", 0.8018, 0, 0], ["O", "6k", 0.2058, 0.4452, 0.5]], "relaxed_in": "r²SCAN", "starting_structure": "a calculated one from the Open Quantum Materials Database"}, "values": {"electron_phonon_coupling_lambda": null, "superconducting_temperature_K": null}, "ground_state": {"method": "r²SCAN", "program": "dft", "energy_above_hull_meV_per_atom": 0, "magnetic_order": "ferrimagnetic", "kind_of_order_is_decided_in_this_method": false}, "notes_on_the_results": {"notes": ["No value is given. The ground state has moments, which a run in PBEsol didn't keep, and this calculation is of the crystal without them.", "It is a semimetal or a poor metal, with a plasma energy of 1.4 eV in r²SCAN, whose few carriers depend too much on the functional and the mesh. The run for the linear response has 2.9 times as many states at the Fermi level as the ground state's, so its coupling could be that of another state. Relaxed again, its volume is 0.8% smaller. The run's numbers follow all the same. They may be far off.", "The DFT code relaxed the crystal again in r²SCAN, where its volume is 0.8% smaller. Linear response gave its harmonic phonons and their coupling to the electrons, on a mesh that stands for a supercell 13 Å wide. The electrons' smearing of 0.4 eV, with which the phonons were calculated, can hide a weak charge-density wave. For the sums over the Fermi surface, the phonons and their coupling were interpolated onto a much denser mesh.", "Coupling: λ = 0.16, with 0.42 states per eV per atom at r²SCAN's Fermi level. The phonons that couple have a logarithmic mean of 38.5 meV and a root mean square of 49.5 meV, so λ⟨ω²⟩ = 393 meV². That product goes inversely as the mass of the atoms that move, so it weighs light atoms most, and compares the strength of scattering only between crystals of like masses. The highest phonon is 82.0 meV.", "Phonons under 49.7 meV give half of λ. By wavevector, the 30% of the zone that couples most strongly gives half. The three lowest of the 60 branches give 4%. By the atoms that move, Ca gives 0.03, Ir gives 0.03 and O gives 0.11.", "Transition: the isotropic Eliashberg equations give none down to 0.1 K with an assumed repulsion of μ* = 0.13, or even 0.10.", "The coupling makes the electrons 1 + λ = 1.16 times as heavy, and with that their heat capacity over the temperature is γ = 23.14 mJ/(mol K²) per formula unit. The bands alone give a plasma energy of E = 1.4 eV and a Fermi speed of v = 0.15 × 10⁶ m/s, in the mean over directions. With no isotropic transition, no gap, penetration depth or coherence length is given.", "With an eighth of the points on the mesh for the Fermi surface, λ comes out 12% higher. That is usually mostly the coarser mesh's own error, and no error bar. The full mesh's density of states is within 3% of the converged one. The phonons' own mesh wasn't refined.", "The remaining notes are on the crystal's structure and ground state.", "The magnetic order is undecided, since the lowest states are too close to rank with confidence.", "Spin–orbit coupling takes the ground state's density of states at the Fermi level from 0.15 to 0.20 per eV per atom."]}, "run_times": {"this_property": ["r²SCAN single point, 2 runs (20 atoms): 16 s (63 k-points) and 57 s (432 k-points) on 4 vCPUs (AMD EPYC).", "r²SCAN relaxation (20 atoms, 192 k-points, 5 steps): 14 s on 16 vCPUs (AMD EPYC).", "r²SCAN DFPT electron–phonon coupling with its ground state, Boltzmann resistivity and Eliashberg equations (20 atoms, 432 k-points, 16-point q-mesh, 5,488-point fine k- and q-mesh): 11 h on 60 vCPUs (Intel Xeon).", "Together these used 659 vCPU-hours."]}}